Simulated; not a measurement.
{"formula": "KMnPO4·H2O", "space_group": "Pmn2_1", "property": "magnetic ground state among collinear orders", "method": {"name": "r²SCAN+U (U = 1.7 eV on Mn)", "program": "dft", "known_error": "On oxides and halides with a U in our tests, it told rightly whether a magnet has a net moment or is an antiferromagnet in 158 of 184, missed measured ordered moments by 0.3 μB on average, and gave an order to 10 of 11 that really have none. Its competing phases and elements may have used one too. Put on one zero, their energies agreed within 0.13 meV per atom in nine of ten, but about one magnetic run in fifty ended in another state."}, "notes": ["The moments are spins alone, and a site's is that within a sphere whose radius is about 0.4 of its atom's shortest bond.", "In our tests on oxides of divalent Mn or Ni, the gap in r²SCAN with a U was mostly too narrow, by up to 1.8 eV."], "caution": "Some of these results are doubtful; see the notes after them.", "values": {"magnetic_order": "antiferromagnetic", "kind_of_order_is_decided_in_this_method": true, "net_moment_μB_per_formula_unit": 0.0, "site_moments_μB": {"Mn": [4.21, -4.21]}, "list_of_orders": [{"order": "the ground state's order (spins opposed in all of the Mn–Mn pairs at 3.76 Å, none at 4.86 Å and none at 8.33 Å)", "energy_meV_per_magnetic_atom": -9.2}, {"order": "spins opposed in all of the Mn–Mn pairs at 3.76 Å, none at 4.86 Å and all at 8.33 Å", "energy_meV_per_magnetic_atom": -9.2}, {"order": "spins opposed in half of the Mn–Mn pairs at 3.76 Å, all at 4.86 Å and none at 8.33 Å", "energy_meV_per_magnetic_atom": -6.0}, {"order": "spins opposed in half of the Mn–Mn pairs at 3.76 Å, all at 4.86 Å and all at 8.33 Å", "energy_meV_per_magnetic_atom": -6.0}, {"order": "parallel spins", "energy_meV_per_magnetic_atom": 0}]}, "structure": {"cell": {"a": 5.687, "b": 8.326, "c": 4.864}, "sites": [["K", "2a", 0, 0.0398, 0], ["Mn", "2a", 0, 0.481, 0.111], ["H", "4b", 0.1363, 0.2977, 0.5564], ["P", "2a", 0, 0.7202, 0.546], ["O", "2a", 0, 0.2853, 0.4362], ["O", "2a", 0, 0.6845, 0.8547], ["O", "2a", 0, 0.8998, 0.4934], ["O", "4b", 0.2175, 0.6378, 0.4055]], "relaxed_in": "r²SCAN+U (U = 1.7 eV on Mn)", "starting_structure": "a calculated one from the Materials Project"}, "ground_state": {"method": "r²SCAN+U", "program": "dft", "energy_above_hull_meV_per_atom": 0}, "notes_on_the_results": {"notes": ["By their coarse meshes of k-points, the list's energies can be several meV off.", "In a separate calculation of its elastic constants at 0 K, a strain lowered the structure's energy, so it came out mechanically unstable. These values are for it undistorted.", "Spins are opposed in all of the Mn–Mn pairs at 3.76 Å and in none at 4.86 Å. The spins form alternating (100) layers, 2.8 Å apart.", "This is the lowest state found from ten collinear starts. The list's distances and energies, per Mn, are from rougher runs with fewer k-points, on the structure relaxed from parallel spins. With the full k-points, and relaxed only where that promised a gain, this state lies 9.2 meV per Mn below parallel spins. Relaxing this order promised next to no gain, so its structure is the one to which the parallel start relaxed. The list leaves out further states, from −5.6 up."]}}